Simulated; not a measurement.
{"formula": "Na4CrV3O8", "space_group": "C2/m", "property": "refractive index and optical absorption", "method": {"name": "r²SCAN+U by independent particles, moved to HSE06's gap, without excitons, local fields, phonons or spin–orbit coupling", "program": "dft", "known_error": "We have no test on magnets, and in our tests on 54 other crystals with direct gaps over 1.2 eV, it missed the refractive index measured below the gap by 3% on average."}, "notes": ["HSE06 can hold up moments and open a false gap in a compound that is really a metal, as many with one d electron or a mixed valence are.", "The onsets share the error of HSE06's gap. In our tests on 44 magnetic insulators of 3d metals, HSE06 missed the measured gap, mostly an edge of absorption, by 0.7 eV on average, and was usually too wide.", "Coordinates of k are in the reciprocal axes of the conventional cell.", "The remaining notes are on the crystal's structure and ground state.", "In our tests on oxides, the gap in r²SCAN with a U missed measured ones by 0.5 eV on average, and was about as often too wide as too narrow.", "r²SCAN+U can choose the wrong magnetic order, or give one to a crystal that really has none.", "With a U, an order of the d orbitals can distort a crystal far more than it really does."], "caution": "Some of these results are doubtful; see the notes after them.", "values": {"refractive_index_at_long_wavelengths": 1.98, "electronic_permittivity": 3.91, "refractive_index_at_589_nm": 2.05, "refractive_index_at_589_nm_by_polarisation": {"at 43° from c": 1.86, "at 10° from a": 2.03, "along b": 2.24}, "birefringence_at_long_wavelengths": 0.273, "birefringence_at_589_nm": 0.372, "abbe_number": null, "onset_of_direct_absorption_at_1_per_μm_eV": 2.95, "onset_above_band_gap_eV": 0.45, "onset_of_direct_absorption_at_10_per_μm_eV": 3.0, "direct_absorption_at_589_nm_per_μm": 0, "efficiency_of_an_ideal_solar_cell_0.5_μm_thick_by_direct_absorption_percent": 4.2}, "structure": {"cell": {"a": 10.485, "b": 5.945, "c": 6.355, "beta": 122.96}, "sites": [["Na", "2a", 0, 0, 0], ["Na", "2b", 0, 0.5, 0], ["Na", "4e", 0.25, 0.25, 0], ["Cr", "2c", 0, 0, 0.5], ["V", "2d", 0, 0.5, 0.5], ["V", "4f", 0.25, 0.25, 0.5], ["O", "4i", 0.2315, 0, 0.6997], ["O", "4i", 0.2613, 0, 0.2971], ["O", "8j", 0.0129, 0.2506, 0.2975]], "relaxed_in": "r²SCAN+U (U = 1 eV on Cr and 1 eV on V)", "starting_structure": "a guess, made by putting other elements into another crystal's structure, and relaxing or resizing it with learned potentials"}, "ground_state": {"method": "r²SCAN+U", "program": "dft", "energy_above_hull_meV_per_atom": 5, "magnetic_order": "ferrimagnetic", "kind_of_order_is_decided_in_this_method": false}, "notes_on_the_results": {"notes": ["Every transition is moved up by 1.51 eV, which makes the least direct gap 2.88 eV, as in HSE06. The band gap in HSE06 is 2.49 eV, and without phonons nothing is absorbed between the two. The calculated cell is nearly 4 copies of a smaller one, whose bands it folds together, so the least direct gap here may be an indirect gap of that smaller cell.", "The transition across r²SCAN+U's least direct gap, at the zone-boundary point k = (1, 0, 0) in this cell's folded zone, is forbidden or nearly so: its Kane energy 2|p|²/m is under 0.01 eV. The first transition at that point whose mean Kane energy is 1 eV or more lies 2.93 eV higher.", "Some polarisation reaches 1 per μm at 2.93 eV, and at 5.06 eV all of them do, a spread of 2.12 eV. The first polarisation lies along b and the last nearly perpendicular to the ab plane, 90° apart. In between, the strongest absorption falls back to 1.3 per μm, at 3.87 eV.", "Up to 10 eV, the mean ε₂, smoothed by 0.1 eV, has peaks of 2.0 at 3.1 eV, 0.60 at 4.4 eV and 6.6 at 8.5 eV.", "The mean index rises by 0.0833 from 656 to 486 nm, for an Abbe number of 12.6, which doesn't count, since with phonons the crystal would absorb some of that light across its indirect gap.", "Sunlight (AM1.5G) offers 6.3 mA/cm² above the band gap of 2.49 eV, of which a film 500 nm thick on a mirror, with no reflection at its front, absorbs 2.1 by direct transitions. With only the radiative loss of a perfect absorber with that gap, a film's efficiency would be 4.2%. That is as uncertain as the absorption near the edge.", "The shift exceeds the gap that it corrects, so the strength of the absorption near the edge is uncertain. Where that absorption is strong, the index is uncertain too, even at long wavelengths. In a magnet one shift for all transitions is crude, and those within an ion's own shell, which colour many such crystals, are missing.", "The remaining notes are on the crystal's structure and ground state.", "The crystal's relaxation began in space group R-3m with 16 atoms in the primitive cell, and didn't keep that symmetry.", "The magnetic order is undecided, since the runs disagree on how the lowest states rank.", "Against the structure on which the magnetic orders were first compared, the lowest one's relaxation strains the crystal by up to 1.4% and shifts atoms by up to 0.05 Å."]}, "run_times": {"this_property": ["HSE06 single point with band energies (16 atoms, 48 k-points, bands at 3 k-points, spin-polarised): 88 s on 16 vCPUs (Intel Xeon).", "r²SCAN+U single point with independent-particle optics (16 atoms, 240 k-points, 120-point k-mesh for the optics, 130 bands, k·p interpolation between the k-points, spin-polarised): 3.1 min on 16 vCPUs (Intel Xeon).", "r²SCAN+U single point with independent-particle optics (16 atoms, 240 k-points, 1 k-point for the optics, 40 empty bands, spin-polarised): 70 s on 16 vCPUs (Intel Xeon).", "Together these used 91 vCPU-minutes."]}}